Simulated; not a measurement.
{"formula": "Rb2KGaSb2", "space_group": "Ibam", "property": "effective masses", "method": {"name": "r²SCAN+rVV10 without spin–orbit coupling or phonons, as the bare bands' conductivity masses, averaged over each edge's carriers at 300 K", "program": "The DFT code and BoltzTraP2 26.3.1", "known_error": "In our tests against HSE06 with spin–orbit coupling, r²SCAN's mean masses were 8% off for the electrons of 12 semiconductors and 13% off for the holes of nine, which were mostly too light."}, "notes": ["A carrier's mass is the harmonic mean over directions.", "The distance to the next band is the least at one k-point, among the states within 0.1 eV of the edge.", "Spin–orbit coupling on its heavy atoms can change the masses markedly.", "Coordinates of k are in the reciprocal axes of the conventional cell.", "The remaining notes are on the crystal's structure and ground state.", "Without spin–orbit coupling, a narrow gap in r²SCAN+rVV10 of a compound of Sb, Te, Hg or Tl can be too wide as well as too narrow."], "caution": "Some of these results are doubtful; see the notes after them.", "structure": {"cell": {"a": 8.161, "b": 15.448, "c": 7.308}, "sites": [["Rb", "8j", 0.2238, 0.3294, 0], ["K", "4a", 0, 0, 0.25], ["Ga", "4b", 0.5, 0, 0.25], ["Sb", "8j", 0.1847, 0.5912, 0]], "relaxed_in": "r²SCAN+rVV10", "starting_structure": "a calculated one from the Open Quantum Materials Database"}, "values": {"electron_mass_mₑ": 0.6, "electron_masses_by_direction_mₑ": {"along c": 0.43, "along a": 0.64, "along b": 0.89}, "electron_density_of_states_mass_mₑ": 0.97, "effective_density_of_conduction_states_at_300_K_per_cm3": 2.4e+19, "conduction_bottom_at": "near k = (0, 1, 0.33)", "distance_to_the_next_conduction_band_eV": 0.35, "hole_mass_mₑ": 1.5, "hole_masses_by_direction_mₑ": {"along c": 1.2, "along b": 1.6, "along a": 2.1}, "hole_density_of_states_mass_mₑ": 4.1, "effective_density_of_valence_states_at_300_K_per_cm3": 2.1e+20, "valence_top_at": "near k = (0, 0.5, 0)", "distance_to_the_next_valence_band_eV": 0.0}, "ground_state": {"method": "r²SCAN+rVV10", "program": "dft", "energy_above_hull_meV_per_atom": 10, "magnetic_order": "none"}, "notes_on_the_results": {"notes": ["HSE06 puts the conduction bottom at Γ, so the electrons' masses may differ from these.", "HSE06 puts the valence top near k = (0, 0, 0.21), so the holes' masses may differ from these."]}, "run_times": {"this_property": ["r²SCAN+rVV10 single point with band energies, 6 runs (12 atoms, 24 k-points): from 8 s (bands at 30 k-points) to 53 s (bands at 194 k-points) on 16 vCPUs (Intel Xeon), summing to 3.6 min.", "r²SCAN+rVV10 single point with band energies (12 atoms, 24 k-points, bands at 2 k-points): 17 s on 4 vCPUs (Intel Xeon).", "BoltzTraP2, band interpolation and Boltzmann transport (12 atoms, 6 bands, 671 irreducible k-points): 15 s on 4 vCPUs (Intel Xeon).", "Together these used 59 vCPU-minutes."]}}